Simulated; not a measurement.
{"formula": "Fe2Rh6Pd", "space_group": "C2/m", "property": "electric field gradients and quadrupole couplings", "method": {"name": "r²SCAN", "program": "our DFT code", "known_error": "In our tests on 74 crystals, none a known magnet or with a U, 83 quadrupole couplings lay typically 10% from the measured ones, but small ones can be far off, and in four salts with nearly degenerate d orbitals Fe's Mössbauer splittings were mostly 1.6 to 3 times too large."}, "notes": ["The gradients are for atoms at rest. Vzz is the tensor's principal value of largest size. A coupling is the size of eQVzz/h, for the isotope's tabulated quadrupole moment Q (Stone, IAEA, INDC(NDS)-0833, 2021). A site's number counts its element's sites in the structure's order.", "The gradient at Pd is what is left of large parts that cancel. In our repeats of gradients over 0.3 × 10²¹ V/m² that passed our other checks, our DFT code's and VASP's sizes differed by over a quarter at 3 of 36 sites of Pd and 12 of 55 of Pt.", "The gradients are those of the magnetic state, whose order, uneven filling of the orbitals or slight distortion can give a site a gradient or an asymmetry that the structure's symmetry forbids. Where it makes a site's atoms differ, the largest is given. An NQR line leaves out the hyperfine field of that order, which would split it.", "The remaining notes are on the crystal's structure and ground state.", "r²SCAN puts the magnetic metals Cr, Fe and Co too low in energy beside many of their compounds, so one that has been made can seem unstable, most of all where that element is among its competing phases.", "r²SCAN can give a metal moments that are too large, or that the real one lacks, and can choose the wrong order."], "caution": "Some of these results are doubtful; see the notes after them.", "values": {"sites": {"Fe": {"Vzz_1e21_V_per_m2": -1.19, "asymmetry": 0.45}, "Rh1": {"Vzz_1e21_V_per_m2": -1.35, "asymmetry": 0.46}, "Rh2": {"Vzz_1e21_V_per_m2": 0.7, "asymmetry": 0.2}, "Rh3": {"Vzz_1e21_V_per_m2": 2.28, "asymmetry": 0.05}, "Pd": {"Vzz_1e21_V_per_m2": -1.14, "asymmetry": 0.2, "Vzz_axis": "at 31° to its shortest bond (to Rh)", "isotope": "105Pd", "quadrupole_coupling_size_MHz": 18.2, "highest_NQR_line_MHz": 5.42}}}, "structure": {"cell": {"a": 8.417, "b": 3.805, "c": 8.034, "beta": 107.66}, "sites": [["Fe", "4i", 0.3311, 0, 0.7774], ["Rh", "4i", 0.0006, 0, 0.3342], ["Rh", "4i", 0.3321, 0, 0.4453], ["Rh", "4i", 0.3346, 0, 0.1161], ["Pd", "2a", 0, 0, 0]], "relaxed_in": "r²SCAN", "starting_structure": "a calculated one from the Alexandria database"}, "ground_state": {"method": "r²SCAN", "program": "our DFT code", "energy_above_hull_meV_per_atom": 67, "magnetic_order": "antiferromagnetic"}, "notes_on_the_results": {"notes": ["By Löwdin's projections, Pd's d orbitals hold 9.21 electrons, and dxy + dx²−y² − (dxz + dyz)/2 − dz² is +0.05, with z along the axis of Vzz. These counts move charge from anions to cations, so they compare only between sites with like neighbours, and to about 0.03 electron. A positive imbalance makes Vzz more positive, but uneven p orbitals, which aren't counted, often outweigh it.", "At Fe, Rh1, Rh2 and Rh3, a coarser mesh of k-points may change the gradient by up to a quarter, or by 0.04 × 10²¹ V/m² where it is small."]}, "run_times": {"this_property": ["Our DFT code, r²SCAN single point with electric field gradients, 2 runs (9 atoms, spin-polarised): 2.7 min (1,600 k-points) and 4.2 min (3,456 k-points) on 16 vCPUs (AMD EPYC).", "Our DFT code, r²SCAN single point (9 atoms, 768 k-points, spin-polarised): 70 s on 16 vCPUs (AMD EPYC).", "Together these used 2.2 vCPU-hours."]}}